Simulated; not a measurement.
{"formula": "Rb2NaDyF6", "space_group": "Fm-3m", "property": "relaxed structure and formation energy", "method": {"name": "r²SCAN", "program": "our DFT code", "known_error": "On compounds of trivalent lanthanides with 4f in the core in our tests, it missed measured volumes by 1.5% and five formation enthalpies by 0.1 eV per atom on average. Its competing phases and elements may have used any of our builds. Put on one zero, their energies agreed within 0.13 meV per atom in nine of ten, but about one magnetic run in fifty ended in another state."}, "notes": ["A learned potential took the relaxation's first steps, and DFT finished it. No distortion of lower symmetry was looked for, except any that an order of spins or orbitals brings, so the crystal may be unstable against one.", "The hull is built from a list of measured and predicted phases of these elements, in the same method. Most of those were relaxed by a learned potential and then loosely by DFT, which in a few left the potential's cell as it was.", "The formation energy is relative to bcc Rb, bcc Na, hcp Dy (taken without spin, though weak 5d moments would lower that metal by about 20 meV per atom in r²SCAN with 4f frozen) and F₂ molecules.", "Dy is calculated as trivalent, with its 4f electrons held in the core, so their moment and levels are left out. Its PAW file is pslibrary's, regenerated with an added f projector that was set by agreement with VASP.", "Holding 4f in the core leaves false steps in formation energy from one lanthanide to the next. The energy above the hull mostly cancels these steps. A frozen 4f shell overstates the lanthanides' contraction. In our r²SCAN tests against measured cells, insulators' volumes were typically 2% too large with Pr or Nd and 1 to 2% too small with Dy to Tm, against 0.5% too large with Y, La or Lu.", "The gap in r²SCAN is usually too narrow, but the 4f levels that are left out, above all Pr's and Tb's, can really lie inside a wide gap, and make the real one narrower still."], "values": {"formation_energy_eV_per_atom": -3.596, "energy_above_hull_meV_per_atom": 0, "band_gap_eV": 7.56, "gap_is_direct": true, "least_direct_gap_eV": 7.56, "density_g_per_cm3": 4.54, "volume_Å3_per_atom": 17.2, "magnetic_order_without_4f_moments": "none", "dimensions_of_bonding": 3, "is_polar": false, "nearest_neighbours_Å": {"Dy–F": 2.16, "Na–F": 2.25, "Rb–F": 3.12}, "neighbours": {"Rb": "12 F at 3.12 Å [RbF₁₂ cuboctahedron]", "Na": "6 F at 2.25 Å [NaF₆ octahedron]", "Dy": "6 F at 2.16 Å [DyF₆ octahedron]", "F": "1 Dy at 2.16 Å, 1 Na at 2.25 Å and 4 Rb at 3.12 Å"}, "shortest_distances_of_other_pairs_Å": {"Rb–Na": 3.82, "Rb–Dy": 3.82}, "lowest_mixture_of_other_formulas": [{"formula": "Rb3DyF6", "space_group": "P2_1/c", "share_of_atoms": 0.667, "formation_energy_eV_per_atom": -3.573, "structure_is_from": "OQMD"}, {"formula": "NaDyF4", "space_group": "P3", "share_of_atoms": 0.2, "formation_energy_eV_per_atom": -4.047, "structure_is_by_analogy": true}, {"formula": "NaF", "space_group": "Fm-3m", "share_of_atoms": 0.133, "formation_energy_eV_per_atom": -2.951, "structure_is_from": "the Materials Project"}], "energy_above_that_mixture_meV_per_atom": -11}, "structure": {"cell": {"a": 8.829}, "sites": [["Rb", "8c", 0.25, 0.25, 0.25], ["Na", "4a", 0, 0, 0], ["Dy", "4b", 0.5, 0.5, 0.5], ["F", "24e", 0.2553, 0, 0]], "relaxed_in": "r²SCAN", "before_relaxation": {"source": "a calculated one from the Alexandria database", "space_group": "Fm-3m", "cell": {"a": 8.993}, "sites": [["Rb", "8c", 0.25, 0.25, 0.25], ["Na", "4a", 0, 0, 0], ["Dy", "4b", 0.5, 0.5, 0.5], ["F", "24e", 0.2573, 0, 0]]}}, "notes_on_the_results": {"notes": ["Through its 6 F, Na shares corners with 6 Dy. Through its 6 F, Dy shares corners with 6 Na. That count leaves out Rb.", "Another structure of this formula, one built by analogy with a form of Rb₂NaHoF₆, in space group I4/m, lies 1 meV per atom below the crystal, which counts as a tie, and has nearly the same volume.", "The relaxed crystal is itself among the listed phases, one built by analogy with a form of Rb₂NaYF₆.", "No moments survive from a start with parallel spins.", "The band gap is direct, at Γ."]}, "run_times": {"relaxation_and_ground_state": ["The learned potential PET-OMat, first guess at the structure, which DFT may not use (10 atoms): 11 s on 4 vCPUs (AMD EPYC).", "Our DFT code, r²SCAN single point, 2 runs (10 atoms): 6 s (6×6×6 k-mesh) and 7 s (4×4×4 k-mesh, spin-polarised) on 4 vCPUs (Intel Xeon).", "Our DFT code, r²SCAN relaxation (10 atoms, 4×4×4 k-mesh, 5 steps): 13 s on 4 vCPUs (Intel Xeon).", "Our DFT code, r²SCAN single point with band energies, 2 runs (10 atoms, 4×4×4 k-mesh): 6 s (bands at 2 k-points) and 7 s (bands at 32 k-points) on 4 vCPUs (Intel Xeon).", "Together these used 3.3 vCPU-minutes."]}}